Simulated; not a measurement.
{"material": "amorphous SiO₂/largely crystalline HfO₂ with an oxide layer of 75% Tm and 25% Po", "family": "dipole layers between amorphous silica and largely crystalline hafnia", "design": {"dopant": "Po", "codopant": "Tm", "share": 75}, "added_cations_1e14_per_cm2": {"Po": 1.81, "Tm": 5.44}, "method": "Learned potentials made this structure. NEP89 quenched the two films, and PET-MAD relaxed them, and then, with every mass set to 25 u, melted the middle of the stack at 5000 K, held it at 3200 K for 4.5 ps, cooled it to 1400 K in 9 ps and then to 100 K, and relaxed it. r²SCAN in our DFT code at 500 eV (PAW, Γ point, dipole correction) then relaxed it for up to 12 steps, towards 0.12 eV/Å. Atoms tagged 0 stayed where the potentials put them, and those tagged 2 moved as one body. The undoped stacks' and crystalline oxides' values were calculated beforehand in our DFT code, with the same PAW files. A threshold shift is the vacuum step of a blank, which is the same stack with a layer of HfO₂, less this stack's. The learned potential is poor for open 4f shells, so it melted Lu in place of Tm, and only the DFT relaxation tells the two apart. There Tm is trivalent, with its 4f electrons held in the core, so their levels are left out of the gap.", "check_against_measurements": "This method missed its check: for six elements, differences between mean shifts were 0.32 V off, where 0.25 was allowed and predicting no change gives 0.44. That supports a large change's direction, and not its size. The other quantities are unchecked. No measured shift was compared for Po. No measured shift was compared for Tm.", "limits": "There is no silicon channel, gate metal or fixed charge, and the layer was put at the interface by hand. The potentials have no explicit long-range electrostatics. PET-MAD's energies favour large dipoles more than r²SCAN's do, so it probably exaggerates differences between layers. The slab's free faces can set its gap. The melt's height is fixed by an assumed volume for each oxide, which the added thickness mostly repeats.", "note": "This is one small glass. Its step scatters from glass to glass by 0.6 to 1.2 V, depending on the layer, so only the mean of many is a prediction. A state's shares are as our DFT code divides it among the atoms, and another division would give other shares.", "caution": "Some of these results are doubtful; see the notes after them.", "zero_of_the_shifts": "The blank only adds HfO₂ to HfO₂, which should shift nothing, yet its vacuum step lies 0.26 ± 0.05 V from that of the stack with no layer, for an unknown cause. So the zero of these shifts is unsure by about that much, and those from the blank were mostly more negative than the measured ones.", "threshold_shift_of_all_cells_V": {"mean": -0.529, "standard_error": 0.073, "cells": 125, "mean_from_the_stack_with_no_layer": -0.262}, "r2SCAN": {"vacuum_step_hafnia_less_silica_eV": -0.284, "slab_gap_eV": 2.549, "highest_filled_state_shares": {"O": 0.95, "Si": 0.0, "Hf": 0.05, "Tm": 0.0, "Po": 0.0}, "lowest_empty_state_shares": {"O": 0.5, "Si": 0.02, "Hf": 0.03, "Tm": 0.03, "Po": 0.43}, "threshold_shift_V": -1.334, "largest_force_left_eV_per_angstrom": 0.097, "dopants": {"Po": {"effective_coordination_number": 4.3, "oxygen_bond_angstrom": 2.145, "share_of_its_oxygens_on_Si": 0.44, "share_of_its_oxygens_on_Hf": 0.67}, "Tm": {"effective_coordination_number": 5.35, "oxygen_bond_angstrom": 2.214, "share_of_its_oxygens_on_Si": 0.59, "share_of_its_oxygens_on_Hf": 0.55}}, "Si_O_Si_bridges": 37, "oxygens_on_one_Si": 22, "O_O_bonds": 0}, "structure_from_the_learned_potentials": {"cell_angstrom": [10.5, 10.5, 30.0], "elements": "O O O O O O Si Si O Si Si O Si Si O O O Si O O O O O Si O Si O O O O O O Si O O Si Si Si O Si O O O O Si O O O Si O O Si Si Si O Si O O O Si O Si O O O Si O O O Si O O O Hf O Hf O O Hf O O O O O Hf Hf O O O O O O Hf O Hf O O O O Hf O O O O O O Hf Hf Hf Hf O O Hf O O O Hf Hf O O O Hf O O O Hf Hf Hf O Hf O O O Hf Hf O O Hf O O O O O Hf O Tm O Po O Tm Tm O O Po O O O O Tm Tm Tm O O O O", "tags": "010010110101110000001111100001100101110110010101000011100010001111111111211221122212122212112112111122211112121122222122212122222121121112112111111111111111111111111", "positions_angstrom": [[6.141, 8.973, 7.742], [0.156, 3.792, 12.934], [9.391, 1.949, 9.502], [10.166, 5.298, 6.696], [1.025, 7.802, 10.354], [6.963, 2.756, 8.854], [8.351, 3.205, 9.591], [9.598, 0.183, 17.635], [1.742, 6.793, 5.924], [4.326, 8.506, 10.812], [8.683, 5.002, 7.302], [8.866, 0.474, 11.575], [7.681, 4.897, 12.019], [1.356, 0.932, 14.45], [5.403, 3.307, 6.896], [3.148, 7.397, 8.1], [1.824, 9.548, 8.425], [3.17, 6.574, 6.696], [3.683, 3.306, 8.874], [4.172, 9.455, 9.491], [5.594, 8.929, 11.671], [6.824, 10.1, 16.223], [1.184, 7.334, 13.116], [3.615, 3.054, 10.512], [4.262, 6.912, 10.584], [0.199, 6.823, 6.446], [8.494, 9.266, 7.018], [4.538, 7.1, 5.967], [6.724, 8.22, 5.446], [5.015, 10.392, 14.192], [4.952, 3.573, 14.434], [7.877, 6.436, 7.08], [0.592, 8.653, 9.012], [2.135, 3.407, 11.129], [10.077, 9.801, 9.495], [9.034, 0.426, 9.968], [1.389, 8.34, 11.853], [9.679, 10.29, 12.806], [7.638, 0.006, 9.256], [5.211, 7.377, 15.685], [3.752, 7.187, 14.766], [3.407, 5.007, 6.947], [8.854, 4.558, 8.875], [2.978, 8.888, 11.745], [5.357, 8.448, 6.385], [1.309, 5.991, 15.447], [4.016, 9.436, 6.727], [7.23, 4.197, 13.392], [8.147, 7.855, 6.236], [7.968, 3.675, 6.616], [6.979, 1.038, 6.909], [7.304, 10.127, 7.729], [6.537, 3.305, 14.553], [5.157, 5.584, 10.388], [8.655, 9.153, 13.386], [4.506, 4.257, 7.863], [0.11, 7.644, 7.848], [5.345, 5.358, 8.776], [6.312, 7.779, 14.556], [3.329, 9.028, 8.175], [9.567, 7.525, 5.468], [6.842, 2.643, 7.244], [8.063, 3.648, 11.098], [6.821, 1.705, 14.575], [4.078, 1.649, 11.101], [5.851, 0.591, 15.341], [4.582, 4.267, 11.076], [2.098, 1.893, 13.287], [6.518, 5.886, 11.286], [1.692, 3.434, 12.701], [8.689, 1.48, 18.064], [2.198, 10.059, 14.169], [10.332, 3.677, 24.552], [3.391, 8.356, 18.631], [10.276, 5.014, 20.956], [10.331, 10.367, 23.026], [5.081, 9.249, 22.739], [7.353, 4.352, 18.401], [5.758, 7.044, 20.606], [5.08, 6.527, 22.54], [5.082, 3.997, 22.73], [6.829, 3.678, 24.549], [4.714, 2.57, 18.895], [8.581, 9.252, 22.734], [5.28, 1.154, 20.357], [6.831, 5.116, 23.02], [10.333, 6.483, 24.492], [10.329, 1.234, 24.503], [0.532, 0.279, 18.296], [1.58, 9.247, 22.735], [8.835, 6.533, 15.116], [7.417, 7.804, 19.759], [1.58, 7.775, 24.123], [3.508, 0.263, 20.87], [3.665, 4.805, 15.209], [8.582, 4.002, 22.737], [7.395, 7.472, 17.14], [5.124, 8.794, 19.645], [3.197, 3.812, 16.847], [6.547, 9.086, 18.182], [5.089, 1.276, 22.542], [8.581, 6.53, 22.537], [3.328, 8.923, 24.554], [6.906, 0.035, 20.987], [1.566, 4.852, 18.884], [10.353, 7.707, 17.692], [3.09, 1.704, 17.394], [1.581, 2.528, 24.128], [8.416, 4.269, 20.144], [5.08, 7.776, 24.126], [3.141, 4.39, 20.924], [7.16, 2.513, 20.214], [10.333, 5.114, 23.02], [3.332, 6.481, 24.495], [1.585, 6.524, 22.537], [10.329, 8.925, 24.55], [3.331, 10.362, 23.025], [0.604, 5.819, 17.468], [6.83, 6.484, 24.494], [6.831, 8.926, 24.552], [8.582, 1.282, 22.542], [1.641, 0.146, 19.952], [1.583, 3.995, 22.733], [5.303, 5.815, 16.1], [3.332, 3.675, 24.55], [3.332, 5.113, 23.02], [8.58, 7.78, 24.122], [5.082, 2.53, 24.124], [3.334, 1.233, 24.495], [8.605, 1.025, 20.285], [1.577, 1.275, 22.545], [6.154, 0.481, 18.649], [2.082, 2.189, 19.252], [6.831, 10.368, 23.027], [8.014, 5.489, 16.801], [10.303, 10.461, 20.888], [4.891, 8.384, 16.934], [8.581, 2.529, 24.129], [1.73, 1.498, 15.905], [1.85, 8.635, 19.791], [6.835, 1.235, 24.502], [2.466, 7.151, 17.273], [6.819, 5.327, 20.912], [1.262, 3.675, 20.501], [9.224, 5.843, 18.806], [7.119, 7.839, 12.643], [9.821, 4.644, 16.602], [1.94, 7.987, 15.343], [3.136, 10.335, 18.166], [8.335, 8.575, 15.543], [6.706, 2.411, 17.763], [8.679, 9.661, 18.706], [10.306, 0.792, 13.918], [9.55, 7.8, 19.602], [9.653, 10.06, 16.187], [4.927, 1.461, 16.402], [0.476, 9.634, 12.083], [4.412, 6.461, 19.32], [10.301, 5.642, 13.837], [3.758, 4.508, 18.928], [3.713, 0.34, 12.698], [7.145, 3.798, 15.966], [8.675, 6.12, 12.364], [2.55, 4.483, 13.592], [9.825, 2.68, 20.289]]}, "structure_after_r2SCAN": {"cell_angstrom": [10.5, 10.5, 30.0], "elements": "O O O O O O Si Si O Si Si O Si Si O O O Si O O O O O Si O Si O O O O O O Si O O Si Si Si O Si O O O O Si O O O Si O O Si Si Si O Si O O O Si O Si O O O Si O O O Si O O O Hf O Hf O O Hf O O O O O Hf Hf O O O O O O Hf O Hf O O O O Hf O O O O O O Hf Hf Hf Hf O O Hf O O O Hf Hf O O O Hf O O O Hf Hf Hf O Hf O O O Hf Hf O O Hf O O O O O Hf O Tm O Po O Tm Tm O O Po O O O O Tm Tm Tm O O O O", "tags": "010010110101110000001111100001100101110110010101000011100010001111111111211221122212122212112112111122211112121122222122212122222121121112112111111111111111111111111", "positions_angstrom": [[6.141, 8.973, 7.742], [0.104, 3.975, 12.936], [9.391, 1.949, 9.502], [10.166, 5.298, 6.696], [1.017, 7.848, 10.377], [6.963, 2.756, 8.854], [8.351, 3.203, 9.595], [9.506, 0.736, 17.536], [1.742, 6.793, 5.924], [4.393, 8.538, 10.848], [8.683, 5.002, 7.302], [8.862, 0.528, 11.537], [7.771, 5.006, 11.913], [1.285, 1.29, 14.442], [5.403, 3.307, 6.896], [3.148, 7.397, 8.1], [1.824, 9.548, 8.425], [3.17, 6.574, 6.696], [3.683, 3.306, 8.874], [4.172, 9.455, 9.491], [5.681, 8.877, 11.704], [6.735, 10.55, 16.188], [1.084, 7.543, 13.134], [3.574, 3.158, 10.51], [4.268, 6.949, 10.574], [0.199, 6.823, 6.446], [8.494, 9.266, 7.018], [4.538, 7.1, 5.967], [6.724, 8.22, 5.446], [4.917, 10.815, 14.186], [4.885, 4.093, 14.344], [7.877, 6.436, 7.08], [0.592, 8.653, 9.012], [2.098, 3.592, 11.084], [10.077, 9.801, 9.495], [9.035, 0.431, 9.945], [1.399, 8.461, 11.835], [9.748, 10.461, 12.758], [7.638, 0.006, 9.256], [5.015, 7.894, 15.621], [3.586, 7.792, 14.683], [3.407, 5.007, 6.947], [8.854, 4.558, 8.875], [3.009, 8.932, 11.764], [5.357, 8.448, 6.385], [1.366, 6.278, 15.397], [4.016, 9.436, 6.727], [7.282, 4.49, 13.356], [8.147, 7.855, 6.236], [7.968, 3.675, 6.616], [6.979, 1.038, 6.909], [7.304, 10.127, 7.729], [6.438, 3.743, 14.512], [5.181, 5.634, 10.383], [8.79, 9.32, 13.404], [4.506, 4.257, 7.863], [0.11, 7.644, 7.848], [5.345, 5.358, 8.776], [6.182, 8.277, 14.582], [3.329, 9.028, 8.175], [9.567, 7.525, 5.468], [6.842, 2.643, 7.244], [8.071, 3.658, 11.101], [6.718, 2.15, 14.602], [3.983, 1.734, 11.072], [5.736, 1.036, 15.327], [4.587, 4.326, 11.075], [2.092, 2.156, 13.257], [6.583, 5.941, 11.192], [1.647, 3.683, 12.652], [8.594, 2.017, 17.984], [2.119, 10.38, 14.293], [10.226, 4.228, 24.475], [3.267, 8.827, 18.57], [10.177, 5.559, 20.86], [10.224, 10.919, 22.95], [4.974, 9.8, 22.662], [7.238, 4.883, 18.321], [5.66, 7.589, 20.555], [4.973, 7.078, 22.463], [4.975, 4.549, 22.653], [6.722, 4.229, 24.472], [4.607, 3.047, 18.844], [8.474, 9.804, 22.657], [5.158, 1.624, 20.285], [6.724, 5.667, 22.943], [10.226, 7.035, 24.415], [10.222, 1.785, 24.426], [0.424, 0.792, 18.237], [1.473, 9.799, 22.658], [8.475, 6.973, 14.818], [7.347, 8.317, 19.682], [1.473, 8.326, 24.047], [3.386, 0.752, 20.807], [3.514, 5.245, 15.138], [8.475, 4.554, 22.661], [7.316, 7.927, 17.12], [5.009, 9.325, 19.599], [3.112, 4.246, 16.776], [6.426, 9.591, 18.128], [4.982, 1.828, 22.466], [8.474, 7.081, 22.46], [3.221, 9.475, 24.477], [6.809, 0.557, 20.914], [1.463, 5.291, 18.765], [10.146, 8.137, 17.364], [2.961, 2.17, 17.366], [1.474, 3.08, 24.051], [8.308, 4.794, 20.071], [4.973, 8.328, 24.05], [3.028, 4.93, 20.827], [7.07, 3.047, 20.13], [10.226, 5.665, 22.944], [3.224, 7.032, 24.419], [1.478, 7.076, 22.461], [10.222, 9.476, 24.474], [3.224, 10.913, 22.949], [0.533, 6.26, 17.351], [6.723, 7.035, 24.418], [6.724, 9.477, 24.475], [8.475, 1.834, 22.466], [1.519, 0.632, 19.903], [1.476, 4.547, 22.657], [5.054, 6.33, 16.058], [3.225, 4.226, 24.474], [3.225, 5.665, 22.944], [8.473, 8.331, 24.045], [4.976, 3.081, 24.048], [3.226, 1.784, 24.418], [8.498, 1.558, 20.214], [1.47, 1.827, 22.468], [6.107, 0.986, 18.592], [1.977, 2.67, 19.21], [6.724, 10.919, 22.95], [7.883, 5.992, 16.713], [10.173, 10.964, 20.805], [4.762, 8.874, 16.91], [8.474, 3.081, 24.052], [1.601, 1.958, 15.859], [1.674, 9.116, 19.678], [6.728, 1.786, 24.426], [2.278, 7.656, 17.22], [6.718, 5.873, 20.823], [1.153, 4.193, 20.444], [9.197, 6.286, 18.644], [7.276, 7.83, 12.824], [9.721, 5.228, 16.259], [1.723, 8.365, 15.225], [3.04, 10.811, 18.131], [8.281, 9.06, 15.564], [6.587, 2.917, 17.708], [8.587, 10.141, 18.536], [10.296, 1.076, 13.79], [9.431, 8.295, 19.351], [9.577, 10.64, 16.079], [4.812, 1.907, 16.376], [0.599, 9.85, 12.055], [4.312, 6.988, 19.278], [10.163, 5.751, 14.003], [3.678, 5.014, 18.848], [3.592, 0.481, 12.674], [6.998, 4.307, 15.918], [8.803, 6.2, 12.222], [2.469, 4.791, 13.491], [9.722, 3.212, 20.209]]}, "notes_on_the_results": {"known_limit": "Where our DFT code holds a lanthanide's 4f shell in the core, it uses pslibrary's PAW files with an added f projector. That projector was set by agreement with VASP, so a repeat in VASP isn't wholly independent. "}, "run_times": ["melt and quench of 2 cells with the learned potential PET-MAD, 64 runs (165 atoms): 2,279 to 7,648 s each on 4 vCPUs (AMD EPYC, Intel Xeon).", "r²SCAN relaxation in our DFT code, 127 runs (165 atoms): 363 to 1,879 s each on 16 vCPUs (AMD EPYC, Intel Xeon).", "HSE06 single point in our DFT code, 4 runs (165 atoms): 775 to 1,304 s each on 16 vCPUs (AMD EPYC, Intel Xeon)."]}